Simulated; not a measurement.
{"material": "amorphous Si₉₅Al₅ oxynitride with 33% N", "nominal_atomic_percent": {"Al": 1.86, "N": 20.76, "O": 42.14, "Si": 35.25}, "how_its_cells_were_made": "The learned potential PET-MAD-S 1.6 cooled 6 melts of about 98 atoms (starting temperature 3700 to 4300 K) at 82 to 96 K/ps, with its pressure corrected to DFT's, to 45% of their starting temperature, and then to 300 K in a few ps. VASP, in r²SCAN+rVV10 without spin, then relaxed each glass's atoms and volume at 0 K. Springs kept the hot anions from pairing. So fast a quench leaves more disorder than a real glass has, and the composition may really crystallise or unmix.", "cell": "Number 2 of 6. One cell's values scatter about the glass's.", "atoms_in_the_cell": {"Al": 2, "N": 20, "O": 41, "Si": 34}, "structure": {"method": "A learned potential's quench, last relaxed in r²SCAN+rVV10 by our DFT code.", "cubic_cell_side_angstrom": 10.702, "positions_angstrom": {"Al": [[4.11, 2.21, 6.89], [3.1, 3.03, 1.27]], "N": [[2.59, 8.48, 0.53], [9.5, 4.13, 6.65], [0.9, 1.28, 9.41], [5.45, 2.0, 9.64], [0.43, 2.08, 6.36], [8.39, 2.5, 5.12], [4.83, 3.75, 1.04], [1.2, 3.63, 1.19], [1.41, 10.62, 6.86], [3.01, 9.83, 3.14], [6.19, 4.91, 9.6], [4.37, 4.38, 3.51], [3.18, 1.95, 5.37], [3.1, 2.0, 2.74], [10.44, 7.17, 0.05], [3.88, 7.5, 3.28], [1.22, 7.52, 2.31], [7.17, 7.08, 10.34], [9.2, 0.92, 10.7], [3.29, 8.86, 8.26]], "O": [[8.56, 5.48, 8.59], [6.48, 8.92, 1.55], [7.14, 0.24, 8.87], [0.18, 4.45, 9.2], [5.27, 0.6, 1.45], [0.07, 6.61, 4.78], [5.65, 9.87, 3.72], [10.36, 5.45, 2.38], [3.22, 1.46, 0.12], [7.56, 2.74, 8.0], [5.78, 7.49, 7.92], [5.63, 1.38, 6.95], [5.6, 2.18, 4.2], [3.18, 1.49, 8.13], [6.65, 4.09, 5.78], [2.56, 3.56, 9.74], [4.63, 10.01, 10.1], [0.1, 3.48, 3.99], [8.83, 9.13, 9.43], [0.21, 9.69, 0.14], [8.41, 7.23, 2.0], [1.05, 0.77, 1.58], [6.01, 6.15, 1.96], [7.61, 0.67, 2.21], [3.59, 6.46, 7.75], [8.75, 5.07, 0.48], [1.77, 5.23, 6.37], [4.39, 8.67, 5.76], [10.55, 6.48, 7.45], [9.55, 0.47, 7.99], [0.63, 8.68, 8.59], [9.4, 2.7, 1.98], [4.54, 7.31, 10.18], [1.13, 0.67, 4.15], [2.08, 5.45, 3.65], [6.99, 3.98, 3.02], [4.06, 3.92, 7.16], [1.68, 7.97, 6.3], [7.31, 2.86, 0.45], [4.05, 6.03, 5.44], [1.98, 5.88, 10.67]], "Si": [[9.47, 6.34, 1.19], [6.43, 1.57, 8.29], [3.65, 5.88, 3.9], [5.6, 4.58, 2.33], [1.32, 4.42, 10.36], [5.77, 6.68, 9.38], [0.34, 0.98, 7.72], [1.76, 9.09, 7.5], [5.89, 3.44, 10.47], [2.45, 1.95, 9.42], [4.01, 2.62, 4.01], [9.97, 5.06, 7.98], [7.93, 3.43, 6.57], [6.92, 3.13, 4.42], [1.69, 1.14, 5.61], [7.76, 5.51, 9.96], [6.3, 10.37, 2.29], [10.04, 3.0, 5.41], [4.75, 0.8, 10.65], [2.72, 8.39, 2.29], [3.38, 5.25, 6.71], [0.21, 0.59, 0.18], [1.39, 7.25, 0.6], [0.77, 6.32, 3.37], [8.3, 1.79, 1.17], [3.7, 8.69, 9.93], [6.91, 7.37, 1.31], [2.11, 0.63, 2.86], [10.67, 3.6, 2.37], [10.3, 8.61, 9.82], [0.86, 6.58, 6.22], [4.31, 9.0, 4.13], [8.66, 0.04, 9.28], [4.31, 7.88, 7.25]]}}, "density": {"method": "The volume that VASP's r²SCAN+rVV10 gave after the learned potential's quench.", "known_error": "It was 4% from the measured density (root mean square) in 45 oxide glasses and dense films.", "g_per_cm3": 2.63}, "thermal_conductivity": {"method": "Calculated by the harmonic theory of Allen and Feldman, in r²SCAN+rVV10 without spin, by our plane-wave PAW DFT code. That relaxed the cell's atoms again at its volume, to 0.003 eV/Å, and found its force constants by perturbation theory, at 500 eV and Γ. They were interpolated to 4×4×4 wavevectors, with the long-ranged forces of the Born charges. A mode's diffusivity sums its couplings to the others by the heat flux, and we gave that sum's delta function a Gaussian's standard deviation of 1.7 meV, which is four spacings of the lower half of the modes. The modes have Bose–Einstein statistics, and the structure is frozen at every temperature. Anharmonicity, the long free paths of sound waves, any electrons' heat and a film's interfaces are left out.", "known_error": "It usually reads low, and it failed its check on films. For about 55 bulk oxide glasses at room temperature, it gave a median 0.8 of the measured value, and 0.65 to 1.1 for eight in ten. About a quarter of those were measured as diffusivities, which we multiplied by our own heat capacities. For 19 oxide and nitride films the median was 0.8 too, but that range was 0.5 to 1.6, and it predicted the changes between one laboratory's films no better than assuming none. In–Zn and In–Ga–Zn oxides read 0.45 to 0.75, and no oxide of Hf or Zr could be checked. Other temperatures are nearly unchecked, and the cold values can be much lower still, as Si₃N₄'s was at 100 K.", "at_300_k_w_per_m_k": 1.04, "along_x_y_and_z_at_300_k_w_per_m_k": [1.01, 0.971, 1.13], "by_temperature_w_per_m_k": {"100 K": 0.426, "150 K": 0.652, "200 K": 0.819, "250 K": 0.943, "300 K": 1.04, "400 K": 1.17, "500 K": 1.25, "600 K": 1.3}}, "dielectric_response": {"method": "Perturbation theory in r²SCAN+rVV10 by our DFT code, on a shifted 2×2×2 mesh, with the ions' part from the harmonic modes at Γ. One soft mode can dominate that part in a cell.", "known_error": "These weren't themselves checked against measurements. In 356 oxide cells both constants were a median 2% above those of a method in VASP, whose static constant erred by about 25% against measured oxides. That one was 1.6 to 1.8 times too high for five of nine films with much La or Zr, and only 0.4 to 0.6 of the four highest measured constants, those of Nb₂O₅, SrTa₂O₆, LaLuO₃ and a bismuth borate.", "electronic_dielectric_constant": 2.79, "static_dielectric_constant": 5.58, "mean_born_charges_e": {"Al": 2.72, "N": -2.11, "O": -1.77, "Si": 3.22}}, "run_times": ["r²SCAN+rVV10 relaxation, perturbation theory with a field and Allen–Feldman sums in our DFT code (97 atoms): 343 s on 16 vCPUs (AMD EPYC)."]}